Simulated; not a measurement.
{"reaction": "[Sn(C₂H₃O₂)(H₂O)₃]⁺ ⇌ [Sn(C₂H₃O₂)(OH)(H₂O)₂] + H⁺", "what": "Loss of a proton from Sn(II) with 1 × acetate, at a net charge of +1", "ligand": {"name": "acetate", "as_a_neutral_molecule": "C₂H₄O₂", "SMILES_without_its_movable_protons,_and_with_its_donors_numbered": "[O-:1]C(C)=[O:2]"}, "about": "An equilibrium in water at 25 °C and infinite dilution, of the sort that decides what wet etches, cleans and polishes dissolve and keep in solution. A complex here has one central atom, and is given in its lowest form found, with whatever number of bound waters that has. Ions and ligands are crossed to fill series, so many of these species would really precipitate, polymerise or react further, or form too slowly to be seen, and none of that is considered.", "series": ["Loss of a proton from M(II) with 1 × acetate, at a net charge of +1", "Loss of a proton from Sn(II) with 1 × L, at a net charge of +1", "Loss of a proton from Sn(II) with n × acetate, at a net charge of +2 − n", "Loss of a proton from Sn(II) with 1 × acetate, at a net charge of q"], "method": {"solvent": "There are two models of the water, both inside a continuum. The fuller one gives each solute 12 explicit outer waters, beyond any that are bound to its centre. The other has no outer waters. The continuum has no hydrogen bonds, and hydrates small or highly charged ions too weakly, so without outer waters a reaction that neutralises charge is often too favourable by many powers of ten.", "structures": "The learned potential OrbMol-v2, with a cheap continuum and corrections from DFT, searched the number of bound waters, the donors, the protons' places, the shape and the conformation. The lowest forms were then relaxed in B3LYP-D4 by PySCF, in C-PCM water with SMD's radii, with def2-SVP on H to F, def2-TZVP on heavier atoms (less the main groups' f functions), and diffuse functions on N, chalcogens and halogens. They were ranked by their free energy in ωB97M-V, the main method, less 8 kJ/mol for each bound water, which is our estimate of its gain from outer waters. The lowest was given outer waters, as were any close second and any likely form with one or two more bound waters, which may last only among outer ones. The lowest of those was then taken, by that method and the potential's vibrations, or by DFT's own where those were in doubt. It's used in every method. The model with no outer waters uses the form from which that cluster was begun, which needn't be its own lowest. Except under its clusters, a species is described below as it is with no outer waters.", "outer_waters": "The learned potential searched about 250 arrangements of the outer waters on that form, and B3LYP-D4 relaxed the whole of the likeliest cluster in which the solute keeps its protons and ligands. Its vibrations are from one-sided differences of DFT's forces, less the potential's estimate of their anharmonic error. A solute X has the chemical potential of X(H₂O)₁₂, less that of (H₂O)₁₂ at a twelfth of the liquid's concentration. One minimum so stands for the liquid's many arrangements. Bound waters may come off as it relaxes, which leaves more than 12 outer ones, and those further ones are subtracted at water's own chemical potential. The solute's conformation isn't searched again among the waters, so it may keep an inner hydrogen bond that they would really open. A free ligand, or an ion with only water's ligands, usually has the mean of two or three independent searches. Any CCSD(T) value with outer waters is ωB97M-V's, plus what CCSD(T) changes in the reaction without them, in which each proton is for this counted as H₃O⁺ less H₂O. There is none if a species has another form among the waters.", "free_energies": "All methods share the terms for nuclear motion: a rigid rotor with B3LYP-D4's unscaled harmonic vibrations, from differences of its forces, with Grimme's free-rotor entropy for modes under about 100 cm⁻¹. Small imaginary wavenumbers, which waters' nearly free turns often give, count as real. The terms include the spin's multiplicity and the symmetry number, which for a complex and its clusters is that of its donors on the nearest ideal polyhedron, halved if it's chiral and its ligand isn't. A linear complex has the whole molecule's, if that is larger. Other forms, conformers and orbital degeneracy aren't counted. Solutes are at 1 mol/L, and water is the pure liquid.", "energies": "Final energies are single points by PySCF, in the def2-TZVPD basis with density fitting, in SMD's continuum of water at 25 °C, with SMD18's radii for Br and I and at least 2 Å for each metal. Elements past Kr have def2's scalar-relativistic core potentials, and there is no other relativity, no spin–orbit coupling and no counterpoise correction. The second continuum is C-PCM, with 1.2 times the van der Waals radii (1.32 Å for H, and at least 2.4 Å for metals) and no surface tensions. The values in a vacuum are on the same structures. There most ions with two or more negative charges don't bind their last electrons, which only the basis holds in. CCSD(T) is a composite estimate of its basis limit in a vacuum, with ωB97M-V's solvation energy added: Hartree–Fock in quadruple zeta, MP2's correlation extrapolated from triple and quadruple zeta (both by PySCF), and Psi4's DLPNO-CCSD(T) less its local MP2 in triple zeta, with its normal cut-offs, but for a tight one on pairs and looser ones on triples. The bases are jun-cc-pV(n+d)Z for H, B to F and Al to Cl, cc-pwCVnZ for the d block, and aug-cc-pwCVnZ less its highest diffuse shell for the heavier p block, with core potentials from Cu on. The d block's outer cores and the heavier p block's d shells are correlated, and other cores are frozen. On 14 small reactions of ours, the local approximation was 0.014 eV (0.6% of their mean size) from canonical CCSD(T) on average, and at most 0.04 eV (3%), and bound every complex a little too weakly.", "water": "With outer waters, a water molecule's chemical potential is the step from (H₂O)₁₂ to (H₂O)₁₃, by the means of about 16 searches of each. Without them, it's that of one molecule in the continuum, at 55.34 mol/L.", "protons": "With outer waters, the proton's chemical potential is calculated, as the step from (H₂O)₁₂ to H⁺(H₂O)₁₂. Without them it isn't calculated: its hydration free energy is −1112.5 kJ/mol, which Tissandier and colleagues derived from measurements (as given by Kelly, Cramer and Truhlar, J. Phys. Chem. B 111, 408).", "properties": "Charges, spins and Wiberg's bond orders are of ωB97M-V's orbitals in SMD, in intrinsic atomic orbitals that are built on the free atoms' Hartree–Fock orbitals. The frontier levels are that calculation's too, where the lowest empty one is often a diffuse state, and the dipole is about the centre of mass.", "tests": "Of 464 species that were searched again with twice the starts, 13 came out over 14 kJ/mol lower with outer waters, which is 2.5 powers of ten in a constant, and 13 as much higher. The largest fall was 25 kJ/mol. Of 925 searches of outer waters on ions that had several, 1 ended over 25 kJ/mol above their middle one, or the lower of two. Such a stray is left out, but wouldn't be noticed in a complex with a ligand, which nearly always has only one. In 189 reactions with no outer waters, ωB97M-V/def2-QZVPPD was 2.9 kJ/mol from the main method on average (4.2% of their free energies' mean size). In 189 reactions with no outer waters, ωB97M-V by Psi4 was 0.9 kJ/mol from the main method on average (1.3% of their free energies' mean size).", "runs": "The runs below include those on rival forms, whose warnings needn't apply to the forms that are used."}, "results": [{"model": "with 12 outer waters", "equation": "[Sn(C₂H₃O₂)(H₂O)₃]⁺ ⇌ [Sn(C₂H₃O₂)(OH)(H₂O)₂] + H⁺", "known_error": "Against 183 pKa values of complexes and oxoacids that were measured, or follow from measured constants, ωB97M-V's values with 12 outer waters were 1.6 powers of ten off on average (26% of their mean size), with a mean error of −0.3. The other methods' average misses were: PBE0-D3(BJ) 2.2, r²SCAN-D4 2.6, CCSD(T) 2.1 (on 81). Between like-charged cases that differ only in the ion or the ligand, the 1548 changes were off by 55% of their measured mean size, and 90% of the 1221 of a power of ten or more had the right sign. Within one oxidation state, the 563 changes were off by 80% of their measured mean size, and 85% of the 362 of a power of ten or more had the right sign. The check of ωB97M-V, whose marks were 2 powers of ten, 50% and 85%, was missed. For the 50 with this case's charges, the mean error was −0.1, with a standard deviation of 2.5. For the 5 with this ion, the mean error was −0.6, with a standard deviation of 1.8. Too few have this ligand to give an error for those.", "scatter": "Independent searches of one solute's outer waters scatter by about 6 kJ/mol, which here is a standard deviation of about 1.4 in the value.", "pKa": {"ωB97M-V": 3.5, "PBE0-D3(BJ)": 3.3, "r²SCAN-D4": 1.7}, "agreement": "The 3 methods agree in sign, and span 1.8, or 51% of ωB97M-V's value. They share the structures and the model of the water, whose errors aren't in that spread."}, {"model": "with no outer waters", "equation": "[Sn(C₂H₄O₂)(OH)(H₂O)₂]⁺ ⇌ [Sn(C₂H₃O₂)(OH)(H₂O)] + H₂O + H⁺", "known_error": "Against 184 pKa values of complexes and oxoacids that were measured, or follow from measured constants, ωB97M-V's values with no outer waters were 3.7 powers of ten off on average (61% of their mean size), with a mean error of −1.6. The other methods' average misses were: PBE0-D3(BJ) 3.7, r²SCAN-D4 3.6, LC-ωPBE-D3(BJ) 3.8, CCSD(T) 4.3 (on 98). Between like-charged cases that differ only in the ion or the ligand, the 1583 changes were off by 91% of their measured mean size, and 87% of the 1256 of a power of ten or more had the right sign. Within one oxidation state, the 564 changes were off by 118% of their measured mean size, and 85% of the 363 of a power of ten or more had the right sign. The check of ωB97M-V, whose marks were 2 powers of ten, 50% and 85%, was missed. For the 50 with this case's charges, the mean error was −2.6, with a standard deviation of 3.1. For the 5 with this ion, the mean error was −3.4, with a standard deviation of 1.6. Too few have this ligand to give an error for those.", "pKa": {"ωB97M-V": -1.4, "PBE0-D3(BJ)": 1.1, "r²SCAN-D4": 0.4, "LC-ωPBE-D3(BJ)": 0.6, "CCSD(T)": -0.6}, "agreement": "The 5 methods differ in sign, and span 2.5, or 179% of ωB97M-V's value. They share the structures and the model of the water, whose errors aren't in that spread.", "in_another_continuum": {"ωB97M-V in C-PCM": -3.0}}], "free_energy's_parts_kJ_per_mol": {"ωB97M-V energy in a vacuum": 964.9, "ωB97M-V SMD solvation": 213.5, "the protons' cited hydration": -1112.5, "B3LYP-D4 nuclear motion, with spin and symmetry": -73.8, "total with no outer waters": -7.9, "ωB97M-V change to the model with outer waters": 27.9, "total with 12 outer waters": 20.1}, "species": [{"species": "[Sn(C₂H₄O₂)(OH)(H₂O)₂]⁺", "spin": "singlet", "coordination_number": 4, "shape": "distorted seesaw", "bonds_to_the_centre": [{"donor": "carboxyl O of C₂H₄O₂", "B3LYP-D4_lengths_Å": [2.457], "ωB97M-V_bond_orders": [0.27]}, {"donor": "OH", "B3LYP-D4_lengths_Å": [2.11], "ωB97M-V_bond_orders": [0.58]}, {"donor": "H₂O", "B3LYP-D4_lengths_Å": [2.371, 2.494], "ωB97M-V_bond_orders": [0.31, 0.24]}], "ωB97M-V_charges_e": {"Sn": 1.19, "C₂H₄O₂": -0.01, "OH": -0.48, "H₂O, on average": 0.15}, "the_ligands'_movable_protons_are_on": {"carboxyl O": 1}, "most_positive_proton": {"on": "O", "ωB97M-V_charge_e": 0.436, "B3LYP-D4_bond_length_Å": 0.973}, "ωB97M-V_levels_eV": {"highest filled": -9.893, "lowest empty": 0.54}, "ωB97M-V_dipole_D": 9.78, "ωB97M-V_SMD_solvation_energy_kJ_per_mol": -317.1, "CCSD_T1_diagnostic": 0.0144, "B3LYP-D4_zero_point_energy_kJ_per_mol": 320.3, "symmetry_number": 0.5, "searched": {"relaxations by the learned potential": 176, "constitutions ranked by DFT": 17, "forms that DFT began to relax": 9}, "other_forms": [{"form": "[Sn(C₂H₃O₂)(H₂O)₃]⁺", "spin": "singlet", "shape": "square pyramidal", "donors": {"carboxyl O of C₂H₃O₂": 2, "H₂O": 3}, "free_energy_above_it_with_no_outer_waters_kJ_per_mol": {"ωB97M-V": -13.5, "PBE0-D3(BJ)": -8.0, "r²SCAN-D4": -9.5, "LC-ωPBE-D3(BJ)": -9.5}}, {"form": "[Sn(C₂H₃O₂)(H₂O)₂]⁺", "spin": "singlet", "shape": "pyramidal, with the ion at the apex", "donors": {"carboxyl O of C₂H₃O₂": 2, "H₂O": 2}, "free_energy_above_it_with_no_outer_waters_kJ_per_mol": {"ωB97M-V": -12.5, "PBE0-D3(BJ)": -7.9, "r²SCAN-D4": -6.9, "LC-ωPBE-D3(BJ)": -11.2}}], "B3LYP-D4_harmonic_wavenumbers_cm⁻¹": "45 64 69 72 80 97 112 136 148 154 186 197 258 300 317 378 442 471 482 492 604 625 650 794 935 1022 1048 1136 1340 1394 1407 1438 1510 1570 1581 1655 2120 3047 3134 3179 3724 3737 3786 3801 3817", "B3LYP-D4_atoms_Å": "Sn 0.000 0.000 0.000; O 1.865 -1.358 -0.844; C 1.866 -2.237 -1.728; C 3.047 -3.131 -1.945; O 0.838 -2.454 -2.498; H 3.952 -2.687 -1.514; H 2.843 -4.089 -1.437; H 3.183 -3.341 -3.015; O -0.831 -0.752 -1.788; O -0.291 -2.118 1.026; O -2.410 0.104 0.635; H -1.774 -0.979 -1.752; H -1.148 -2.219 1.476; H -2.924 -0.699 0.444; H -0.228 -2.869 0.410; H -2.556 0.286 1.579; H 0.056 -1.784 -2.257", "its_clusters_with_outer_waters": [{"its_form_in_this_cluster": {"form": "[Sn(C₂H₃O₂)(H₂O)₃]⁺", "spin": "singlet", "shape": "seesaw", "donors": {"carboxyl O of C₂H₃O₂": 1, "H₂O": 3}}, "hydrogen_bonds_given_to_the_outer_waters": 5, "hydrogen_bonds_taken_from_them": 5, "ωB97M-V_charge_on_them_e": 0.18, "B3LYP-D4_bonds_to_the_centre_Å": {"carboxyl O of C₂H₃O₂": [2.352], "H₂O": [2.233, 2.259, 2.591]}, "ωB97M-V_chemical_potential_less_that_with_no_outer_waters_kJ_per_mol": -14.5}], "the_first_cluster's_B3LYP-D4_atoms_Å": "Sn 0.000 0.000 0.000; O 1.769 -1.207 -0.973; C 1.791 -2.322 -1.600; C 3.133 -2.971 -1.806; O 0.742 -2.874 -2.033; H 3.796 -2.274 -2.340; H 3.589 -3.167 -0.823; H 3.042 -3.907 -2.369; O -1.073 -1.056 -1.649; O -0.098 -1.919 1.187; O -2.443 0.004 0.863; H -2.039 -1.303 -1.479; H -0.724 -1.857 1.965; H -3.014 -0.436 0.195; H 0.794 -2.264 1.527; H -2.478 -0.575 1.656; H -0.531 -1.879 -1.846; O -3.882 -4.046 -0.484; H -2.961 -4.186 -0.146; H -4.455 -4.182 0.286; O -1.582 -0.824 -4.471; H -1.342 -0.653 -3.540; H -1.113 -1.669 -4.665; O -1.333 -4.358 0.427; H -0.783 -4.873 -0.211; H -0.873 -3.500 0.540; O 4.014 0.098 -0.136; H 3.877 1.034 -0.344; H 3.224 -0.368 -0.506; O -2.661 -4.411 2.838; H -2.138 -4.581 2.021; H -2.243 -4.951 3.527; O -0.069 -3.168 -4.714; H -0.591 -3.983 -4.771; H 0.290 -3.164 -3.802; O -4.257 -1.085 -3.857; H -3.322 -1.048 -4.180; H -4.640 -1.871 -4.276; O 0.296 -5.531 -1.462; H -0.178 -5.965 -2.187; H 0.532 -4.640 -1.806; O -3.614 -1.454 -1.213; H -3.792 -2.397 -0.960; H -3.966 -1.333 -2.130; O 2.211 -2.811 1.992; H 2.771 -2.024 2.230; H 2.157 -3.346 2.798; O 3.712 -0.610 2.476; H 3.197 0.073 2.931; H 3.842 -0.266 1.554; O -2.043 -1.771 2.994; H -2.328 -2.722 3.043; H -1.885 -1.484 3.906"}, {"species": "[Sn(C₂H₃O₂)(OH)(H₂O)]", "spin": "singlet", "coordination_number": 3, "shape": "distorted trigonal pyramidal", "bonds_to_the_centre": [{"donor": "carboxyl O of C₂H₃O₂", "B3LYP-D4_lengths_Å": [2.219], "ωB97M-V_bond_orders": [0.43]}, {"donor": "OH", "B3LYP-D4_lengths_Å": [2.066], "ωB97M-V_bond_orders": [0.68]}, {"donor": "H₂O", "B3LYP-D4_lengths_Å": [2.328], "ωB97M-V_bond_orders": [0.34]}], "ωB97M-V_charges_e": {"Sn": 1.15, "C₂H₃O₂": -0.61, "OH": -0.61, "H₂O": 0.07}, "most_positive_proton": {"on": "O", "ωB97M-V_charge_e": 0.426, "B3LYP-D4_bond_length_Å": 0.972}, "ωB97M-V_levels_eV": {"highest filled": -9.591, "lowest empty": 0.754}, "ωB97M-V_dipole_D": 5.24, "ωB97M-V_SMD_solvation_energy_kJ_per_mol": -72.8, "CCSD_T1_diagnostic": 0.0161, "B3LYP-D4_zero_point_energy_kJ_per_mol": 228.3, "symmetry_number": 0.5, "searched": {"relaxations by the learned potential": 176, "constitutions ranked by DFT": 15, "forms that DFT began to relax": 9}, "other_forms": [{"form": "[Sn(C₂H₃O₂)(OH)(H₂O)]", "spin": "singlet", "shape": "seesaw", "donors": {"carboxyl O of C₂H₃O₂": 2, "H₂O": 1, "OH": 1}, "free_energy_above_it_with_no_outer_waters_kJ_per_mol": {"ωB97M-V": -2.3, "PBE0-D3(BJ)": 1.9, "r²SCAN-D4": -0.6, "LC-ωPBE-D3(BJ)": 0.3}}, {"form": "[Sn(C₂H₃O₂)(OH)]", "spin": "singlet", "shape": "trigonal pyramidal", "donors": {"carboxyl O of C₂H₃O₂": 2, "OH": 1}, "free_energy_above_it_with_no_outer_waters_kJ_per_mol": {"ωB97M-V": 1.1, "PBE0-D3(BJ)": 3.9, "r²SCAN-D4": 4.6, "LC-ωPBE-D3(BJ)": 2.1}}], "B3LYP-D4_harmonic_wavenumbers_cm⁻¹": "27 34 64 131 146 173 179 218 260 292 460 477 510 610 657 664 728 928 1019 1044 1048 1335 1403 1415 1424 1551 1596 2883 3046 3128 3166 3776 3778", "B3LYP-D4_atoms_Å": "Sn 0.000 0.000 0.000; O 0.130 1.716 1.400; C 1.115 2.199 2.077; C 0.769 3.302 3.047; O 2.298 1.804 1.959; H 1.655 3.640 3.599; H 0.331 4.147 2.493; H 0.003 2.940 3.751; O 0.140 -1.326 1.578; O 2.325 0.117 0.007; H 0.693 -1.003 2.308; H 2.484 0.782 0.758; H 2.702 0.508 -0.799", "forms_compared_with_outer_waters": {"about": "Each is from its own search, and as DFT left it. Their free energies are by ωB97M-V and the learned potential's vibrations, and are unsure by about 10 kJ/mol. ", "forms": [{"form": "[Sn(C₂H₃O₂)(OH)(H₂O)₂]", "spin": "singlet", "shape": "seesaw", "donors": {"carboxyl O of C₂H₃O₂": 1, "OH": 1, "H₂O": 2}, "free_energy_kJ_per_mol": 0}, {"form": "[Sn(C₂H₃O₂)(OH)(H₂O)]", "spin": "singlet", "shape": "trigonal pyramidal", "donors": {"carboxyl O of C₂H₃O₂": 1, "H₂O": 1, "OH": 1}, "free_energy_kJ_per_mol": 4}, {"form": "[Sn(C₂H₃O₂)(OH)(H₂O)]", "spin": "singlet", "shape": "seesaw", "donors": {"carboxyl O of C₂H₃O₂": 2, "H₂O": 1, "OH": 1}, "free_energy_kJ_per_mol": 11}]}, "its_clusters_with_outer_waters": [{"its_form_in_this_cluster": {"form": "[Sn(C₂H₃O₂)(OH)(H₂O)₂]", "spin": "singlet", "shape": "seesaw", "donors": {"carboxyl O of C₂H₃O₂": 1, "OH": 1, "H₂O": 2}}, "hydrogen_bonds_given_to_the_outer_waters": 4, "hydrogen_bonds_taken_from_them": 4, "ωB97M-V_charge_on_them_e": -0.06, "B3LYP-D4_bonds_to_the_centre_Å": {"carboxyl O of C₂H₃O₂": [2.227], "OH": [2.122], "H₂O": [2.459, 2.617]}, "ωB97M-V_chemical_potential_less_that_with_no_outer_waters_kJ_per_mol": -2.6}], "the_first_cluster's_B3LYP-D4_atoms_Å": "Sn 0.000 0.000 0.000; O 1.602 0.646 1.405; C 2.673 1.160 0.910; C 3.775 1.487 1.889; O 2.798 1.404 -0.309; H 4.743 1.560 1.377; H 3.546 2.464 2.347; H 3.817 0.740 2.693; O -0.412 -1.513 1.429; O 1.692 -1.639 -0.705; H -0.939 -1.173 2.174; H 2.130 -1.370 -1.559; H 1.308 -2.544 -0.874; O 0.384 -2.111 6.879; H -0.075 -1.687 7.620; H -0.336 -2.417 6.270; O 3.775 -1.992 1.059; H 4.226 -2.811 0.807; H 3.074 -1.867 0.374; O 0.696 -4.109 -1.114; H -0.007 -4.173 -0.418; H 0.226 -4.170 -1.959; O 1.273 -0.386 4.855; H 1.061 -0.930 5.647; H 1.548 -1.048 4.173; O -1.452 -2.843 4.967; H -1.457 -1.994 4.482; H -0.908 -3.455 4.413; O -1.239 1.518 1.735; H -1.290 0.997 2.577; H -2.159 1.646 1.458; O -1.252 -0.112 3.931; H -0.323 -0.118 4.299; H -1.806 0.275 4.625; O 1.726 -2.281 2.915; H 0.987 -1.981 2.320; H 2.531 -2.237 2.351; O 0.165 -4.509 3.449; H -0.318 -4.505 2.593; H 0.865 -3.831 3.310; O -1.042 -4.019 0.968; H -1.995 -4.124 0.823; H -0.888 -3.036 1.122; O 2.962 -0.915 -2.974; H 3.732 -0.385 -2.648; H 3.351 -1.686 -3.415; O 4.885 0.703 -1.866; H 5.533 0.204 -1.346; H 4.225 1.033 -1.206"}], "run_times": ["a search by a learned potential (OrbMol-v2, with a cheap continuum), with single points and forces by B3LYP-D4 in C-PCM water in PySCF, 2 runs (22 to 23 atoms): 317 to 449 s each on 8 vCPUs (AMD EPYC).", "relaxation of the likeliest forms by B3LYP-D4 in C-PCM water, in PySCF, 2 runs (19 to 20 atoms): 477 to 482 s each on 8 vCPUs (AMD EPYC, Intel Xeon).", "a search by a learned potential (OrbMol-v2, with a cheap continuum), with single points by B3LYP-D4 in C-PCM water in PySCF (3 atoms): 18 s on 8 vCPUs (AMD EPYC).", "relaxation of the likeliest forms by B3LYP-D4 in C-PCM water, in PySCF (3 atoms): 17 s on 4 vCPUs (AMD EPYC).", "vibrations by B3LYP-D4 in C-PCM water, in PySCF, 4 runs (3 to 13 atoms): 5 to 484 s each on 4 vCPUs (AMD EPYC).", "def2-TZVPD single points in PySCF, in four functionals in SMD water, and in ωB97M-V also in C-PCM and a vacuum, 9 runs (3 to 20 atoms): 11 to 486 s each on 4 vCPUs (AMD EPYC, Intel Xeon).", "vibrations by B3LYP-D4 in C-PCM water, in PySCF, 3 runs (14 to 17 atoms): 150 to 227 s each on 16 vCPUs (AMD EPYC, Intel Xeon).", "a search of outer waters by a learned potential (OrbMol-v2, with a cheap continuum), 5 runs (49 to 53 atoms): 789 to 1,154 s each on 32 vCPUs (AMD EPYC).", "relaxation with outer waters by B3LYP-D4 in C-PCM water, in PySCF, 5 runs (49 to 53 atoms): 801 to 1,796 s each on 16 vCPUs (AMD EPYC, Intel Xeon).", "def2-TZVPD single points in PySCF, in three functionals in SMD water, 5 runs (49 to 53 atoms): 711 to 1,310 s each on 16 vCPUs (AMD EPYC, Intel Xeon).", "vibrations with outer waters by B3LYP-D4 in C-PCM water, in PySCF, 4 runs (49 to 53 atoms): 1,720 to 1,961 s each on 32 vCPUs (AMD EPYC, Intel Xeon).", "a search for forms with more bound waters by a learned potential (OrbMol-v2, with a cheap continuum), with single points by B3LYP-D4 in C-PCM water in PySCF (16 atoms): 37 s on 8 vCPUs (AMD EPYC)."]}